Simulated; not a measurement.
{"conductor": "Rh (fcc)", "boundary": "Σ67 (337)[1-10] symmetric tilt boundary", "disorientation_deg": 60.5, "series": ["The resistance of grain boundaries in Rh (fcc): symmetric tilt about [1-10]", "The resistance of the Σ67 (337)[1-10] symmetric tilt boundary in cubic conductors"], "method": "Landauer transmission at zero bias between two semi-infinite perfect crystals, from plane-wave PAW DFT in our DFT code, in r²SCAN, PBEsol and LAK (the meta-GGA of Lebeda, Aschebrock and Kümmel), all on one structure. The junction's potential comes from a slab of 117 atoms, with about 15 Å or more of each crystal, k-points that span 38 Å or more, a Gaussian smearing of 0.1 eV and no search for lower electronic states. The program then solved that slab again with Fermi–Dirac occupations at 300 K, on k-points that it chose for an error of 1% in the resistance (301 inequivalent ones in r²SCAN, where the table of runs counts the first run's). Each crystal's potential comes from a bulk run of its own. The plane waves fade out smoothly around 450 eV in r²SCAN, 360 eV in PBEsol and 570 eV in LAK. The conductance per area, G, is averaged over the electrons' energies at 300 K, with the atoms at rest, and is summed over 382 inequivalent k-points in r²SCAN, which the program refined. With G₁ and G₂ the perfect crystals' ballistic conductances, the specific resistance is 1/G − (1/G₁ + 1/G₂)/2, a formula that takes the arriving electrons' directions to be randomised. 1 fΩ m² is 10⁻¹⁵ Ω m².", "structure_found_by": "The clean boundary is flat, ordered and at 0 K. 9,414 trials on interatomic potentials, ranked by the learned potential PET-MAD, proposed its forms. r²SCAN relaxed the best in a periodic bicrystal, whose boundaries are about 13 Å apart, and this is the lowest that ended soundly, or the simplest that ties with it. It was then set between two perfect crystals at r²SCAN's lattice, which were held at the offset of that bicrystal's grains, and r²SCAN relaxed the 25 Å between them again, in a slab with about 7 Å or more of each.", "tests": "On 15 ordered grain boundaries in 11 conductors, 25 Å of each crystal in the slab changed the resistance by at most 0.5%. Relaxing a region about 10 Å thicker around each of those boundaries changed its resistance by at most 2%. As a second code, SIESTA with TBtrans repeated 200 of our smaller ordered boundaries in PBEsol, on the same structures and by the same formula. Of those, 95 had a guest, and 183 were drawn at random. It gave no result on 2 more. Our DFT code's whole resistance differed from SIESTA's by a median 1.3%, and by at most 20%.", "lab_check": "This method missed its lab check. As a share of what measured polycrystals show for each boundary crossed, which is itself uncertain by up to twofold, the median resistance of clean coincidence boundaries was about 90% in Al, 20% in Cu and 20% in Ni. Against less certain measurements it was about 50% in Au and 80% in Mo. Aluminium's coherent twin resisted 9 times as much as in its one measurement, in each of two programs. Earlier studies by this method missed too, as real boundaries in bulk metals resisted more than the calculated ones.", "doubts": ["Some of these results are doubtful; see the notes after them."], "results": {"r²SCAN": {"specific_resistance_fOhm_m2": 0.303, "conductance_per_fOhm_m2": 1.371, "perfect_crystal's_ballistic_conductance_per_fOhm_m2": 2.34, "percent_of_channels_reflected": 41.5, "program's_estimate_of_the_k_sum's_error_in_the_conductance_percent": 0.8}, "PBEsol": {"specific_resistance_fOhm_m2": 0.315, "conductance_per_fOhm_m2": 1.342, "perfect_crystal's_ballistic_conductance_per_fOhm_m2": 2.33, "percent_of_channels_reflected": 42.3, "program's_estimate_of_the_k_sum's_error_in_the_conductance_percent": 0.8}, "LAK": {"specific_resistance_fOhm_m2": 0.289, "conductance_per_fOhm_m2": 1.404, "perfect_crystal's_ballistic_conductance_per_fOhm_m2": 2.36, "percent_of_channels_reflected": 40.6, "program's_estimate_of_the_k_sum's_error_in_the_conductance_percent": 0.8}}, "range_across_methods_as_percent_of_their_mean": 8.7, "resistivity_that_one_such_boundary_across_a_line_every_10_nm_would_add_uOhm_cm": {"r²SCAN": 3.03, "PBEsol": 3.15, "LAK": 2.89}, "copper_calculated_likewise": {"boundary": "Σ67 (337)[1-10] symmetric tilt boundary", "specific_resistance_fOhm_m2": {"r²SCAN": 0.0928, "PBEsol": 0.0922, "LAK": 0.096}, "this_boundary's_over_that": {"r²SCAN": 3.3, "PBEsol": 3.4, "LAK": 3.0}}, "the_boundary": {"about": "In r²SCAN, for the clean boundary in the periodic bicrystal. A bond joins atoms within 3.24 Å. An atom is disturbed if its neighbours lie, as a root mean square, over a tenth of the shortest bond from their places in either grain.", "lattice_constants_A": [3.801, 3.801, 3.801], "energy_J_m2": 1.164, "excess_volume_A3_per_A2": 0.2, "repeat's_area_A2": 29.6, "the_boundary's_plane_is": "no mirror or glide plane", "disturbed_atoms_per_nm2": 30.4, "net_bonds_missing_per_nm2": 13.5, "shortest_distances_A": {"bicrystal": {"Rh–Rh": 2.46}, "bulk": {"Rh–Rh": 2.69}}}, "its_electrons": {"method": "r²SCAN", "percent_reflected_at_0.15_eV_below_the_Fermi_level_at_it_and_0.15_eV_above": [43, 42, 41], "least_and_most_Bader_charge_e": {"between_the_crystals": {"Rh": [-0.03, 0.02]}, "in_the_lower_crystal": {"Rh": 0.0}}}, "structure": {"repeat_in_the_plane_A": [[2.6874, 0.0, 0.0], [-1.3437, 10.9988, 0.0]], "lower_crystal": {"fills_the_heights_below_A": 0.377, "vectors_A": [[-2.6874, 0.0, 0.0], [1.3437, -10.9988, 0.0], [-1.3437, 4.4324, 0.4643]], "atoms_A": [["Rh", 0.0, 7.997, 6.181]]}, "atoms_between_A": [["Rh", 1.344, 9.798, 0.618], ["Rh", 1.344, 3.235, 1.074], ["Rh", 0.0, 7.67, 1.544], ["Rh", 0.0, 1.101, 1.995], ["Rh", 1.344, 5.54, 2.47], ["Rh", 0.0, 9.969, 2.941], ["Rh", 0.0, 3.406, 3.388], ["Rh", 1.344, 7.838, 3.876], ["Rh", 1.344, 1.273, 4.314], ["Rh", 0.0, 5.711, 4.795], ["Rh", 1.344, 10.139, 5.261], ["Rh", 1.344, 3.575, 5.695], ["Rh", 0.0, 8.011, 6.21], ["Rh", 0.0, 1.437, 6.623], ["Rh", 1.344, 5.873, 7.124], ["Rh", 0.0, 10.308, 7.59], ["Rh", 0.0, 3.738, 7.998], ["Rh", 1.344, 8.179, 8.526], ["Rh", 1.344, 1.594, 8.924], ["Rh", 0.0, 6.045, 9.447], ["Rh", 1.344, 10.468, 9.948], ["Rh", 1.344, 3.916, 10.308], ["Rh", 0.0, 8.332, 10.847], ["Rh", 0.0, 1.818, 11.171], ["Rh", 1.344, 6.302, 11.836], ["Rh", 0.0, 10.433, 12.313], ["Rh", 0.0, 4.18, 12.543], ["Rh", 0.0, 1.321, 13.568], ["Rh", 0.0, 7.835, 13.602], ["Rh", 1.344, 3.343, 14.545], ["Rh", 1.344, 9.924, 14.642], ["Rh", 0.0, 5.569, 14.996], ["Rh", 1.344, 1.024, 15.774], ["Rh", 1.344, 7.632, 15.991], ["Rh", 0.0, 3.16, 16.753], ["Rh", 0.0, 9.722, 17.024], ["Rh", 1.344, 5.335, 17.43], ["Rh", 0.0, 0.844, 18.056], ["Rh", 0.0, 7.437, 18.372], ["Rh", 1.344, 2.99, 18.995], ["Rh", 1.344, 9.557, 19.358], ["Rh", 0.0, 5.147, 19.79], ["Rh", 1.344, 0.693, 20.352], ["Rh", 1.344, 7.268, 20.727], ["Rh", 0.0, 2.837, 21.275], ["Rh", 0.0, 9.394, 21.685], ["Rh", 1.344, 4.974, 22.14], ["Rh", 0.0, 0.529, 22.648], ["Rh", 0.0, 7.101, 23.071], ["Rh", 1.344, 2.671, 23.575], ["Rh", 1.344, 9.23, 24.014], ["Rh", 0.0, 4.806, 24.475], ["Rh", 1.344, 0.364, 24.953]], "upper_crystal": {"fills_the_heights_above_A": 25.181, "vectors_A": [[2.6874, 0.0, 0.0], [-1.3437, 10.9988, 0.0], [1.3437, -4.4324, 0.4643]], "atoms_A": [["Rh", 1.344, 3.002, 18.913]]}}, "notes_on_the_results": {"doubts": ["Few or none of the search's random starts led straight to this form, so a lower one may well exist."]}, "run_times": ["r²SCAN relaxation between two leads, in our DFT code (83 atoms): 17 s on one H200.", "r²SCAN transmission in our DFT code (117 atoms): 377 s on one H200.", "PBEsol transmission in our DFT code (117 atoms): 284 s on one H200.", "LAK transmission in our DFT code (117 atoms): 1,350 s on one H200."]}